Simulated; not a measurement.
{"formula": "C13H17NO4S", "space_group": "P2_1", "property": "relaxed structure and formation energy", "method": {"name": "r²SCAN+rVV10", "program": "dft", "known_error": "On molecular and organic crystals with hydrogen in our tests, none with a Hubbard U, it put 14 formation energies 0.1 eV per atom below their measured enthalpies, and made volumes 5% too small, on average. Its competing phases and elements may have used any of our builds. Put on one zero, their energies agreed within 0.13 meV per atom in nine of ten, but about one magnetic run in fifty ended in another state."}, "notes": ["The hull is built from a list of measured and predicted phases of these elements, in the same method. Most of those were relaxed by a learned potential and then loosely by DFT, which in a few left the potential's cell as it was.", "The formation energy leaves out zero-point energy, which matters with so much hydrogen, and in our tests those of compounds rich in N–H bonds lay 0.06 to 0.19 eV per atom below their measured enthalpies.", "The cohesive energy is relative to free atoms, and not to free molecules.", "An organic compound can lie far above the hull and still keep, since its bonds change only over high barriers.", "The groups are judged by their atoms' distances, and leave out bonds to metals.", "A label such as C1 counts that element's sites, in the structure's order.", "The formation energy is relative to graphite, H₂ molecules, O₂ molecules, N₂ molecules and orthorhombic S₈.", "Our list of phases has no other structure of this formula, so none was compared.", "In a crystal of molecules, the gap in r²SCAN+rVV10 was typically 35 to 45% narrower than by G₀W₀ in our tests."], "values": {"formation_energy_eV_per_atom": -0.232, "energy_above_hull_meV_per_atom": 227, "cohesive_energy_eV_per_atom": 4.65, "band_gap_eV": 4.42, "gap_is_direct": false, "least_direct_gap_eV": 4.43, "density_g_per_cm3": 1.46, "volume_Å3_per_atom": 8.98, "magnetic_order": "none", "covalent_groups_of_non_metals_per_formula_unit": {"C13H17NO4S": 1}, "dimensions_of_bonding": 0, "is_polar": true, "nearest_neighbours_Å": {"H–N": 1.02, "C–H": 1.08, "C–O": 1.37, "C–C": 1.39, "O–S": 1.43, "C–N": 1.46}, "neighbours": {"C1": "1 O at 1.37 Å and 2 C at 1.39 and 1.40 Å", "C2, C3, C7 and C8": "1 H at 1.08 to 1.09 Å and 2 C at 1.39 to 1.40 Å (C–C–C 119 to 122°)", "C4": "2 H at 1.09 Å (109° apart), 1 O at 1.46 Å and 1 C at 1.51 Å (O–C–C 111°)", "C5": "2 H at 1.09 Å (105° apart) and 2 C at 1.51 Å (C–C–C 116°)", "C6": "3 H at 1.09 Å and 1 O at 1.43 Å", "C9 and C10": "1 H at 1.08 to 1.09 Å and 3 C at 1.50 to 1.51 Å", "C11": "3 C (1 at 1.39, 1 at 1.40 and 1 at 1.50 Å)", "C12": "1 N at 1.46 Å and 3 C (1 at 1.50 and 2 at 1.51 Å)", "C13": "3 H at 1.09 Å and 1 C at 1.50 Å", "H1, H2, H3, H4, H5, H6, H7, H8, H9, H11, H12, H13, H14, H15, H16 and H17": "1 C at 1.08 to 1.09 Å", "H10": "1 N at 1.02 Å, facing 1 O at 1.91 Å (N–H···O 169°)", "O1": "1 C at 1.46 Å and 1 S at 1.59 Å (C–O–S 118°)", "O2": "2 C at 1.37 and 1.43 Å (118° apart)", "O3 and O4": "1 S at 1.43 Å", "N": "1 H at 1.02 Å, 1 C at 1.46 Å and 1 S at 1.62 Å (C–N–S 119°)", "S": "3 O (2 at 1.43 and 1 at 1.59 Å) and 1 N at 1.62 Å"}, "lowest_mixture_of_other_formulas": [{"formula": "H2O", "space_group": "R-3", "share_of_atoms": 0.333, "formation_energy_eV_per_atom": -1.067, "structure_is_from": "the Materials Project"}, {"formula": "C", "share_of_atoms": 0.326}, {"formula": "CH4", "space_group": "I-43m", "share_of_atoms": 0.174, "formation_energy_eV_per_atom": -0.258, "structure_is_from": "the Materials Project"}, {"formula": "(NH4)2S", "space_group": "Fm-3m", "share_of_atoms": 0.115, "formation_energy_eV_per_atom": -0.377, "structure_is_from": "OQMD"}, {"formula": "(NH4)2S5", "space_group": "P2_1/c", "share_of_atoms": 0.052, "formation_energy_eV_per_atom": -0.3, "structure_is_from": "the Materials Project"}], "energy_above_that_mixture_meV_per_atom": 227}, "structure": {"cell": {"a": 8.61, "b": 8.773, "c": 9.468, "beta": 115.36}, "sites": [["C", "2a", 0.0218, 0.0038, 0.1223], ["C", "2a", 0.0962, 0.9606, 0.0235], ["C", "2a", 0.1249, 0.057, 0.2726], ["C", "2a", 0.1324, 0.6403, 0.3889], ["C", "2a", 0.1498, 0.4766, 0.4435], ["C", "2a", 0.2551, 0.4135, 0.0578], ["C", "2a", 0.2739, 0.9669, 0.0783], ["C", "2a", 0.3021, 0.0591, 0.326], ["C", "2a", 0.3281, 0.4251, 0.5544], ["C", "2a", 0.3528, 0.3432, 0.7024], ["C", "2a", 0.3794, 0.0123, 0.2303], ["C", "2a", 0.4296, 0.5, 0.7112], ["C", "2a", 0.4623, 0.2032, 0.7585], ["H", "2a", 0.0194, 0.9186, 0.9067], ["H", "2a", 0.0105, 0.6588, 0.2872], ["H", "2a", 0.0657, 0.0919, 0.3482], ["H", "2a", 0.0592, 0.4592, 0.4946], ["H", "2a", 0.1039, 0.4021, 0.3411], ["H", "2a", 0.2056, 0.2983, 0.0548], ["H", "2a", 0.2386, 0.3435, 0.7243], ["H", "2a", 0.2376, 0.6795, 0.3625], ["H", "2a", 0.2632, 0.4732, 0.1619], ["H", "2a", 0.2688, 0.5886, 0.8108], ["H", "2a", 0.33, 0.9314, 0.0008], ["H", "2a", 0.3818, 0.0949, 0.4448], ["H", "2a", 0.3828, 0.4082, 0.0608], ["H", "2a", 0.388, 0.1016, 0.7037], ["H", "2a", 0.4078, 0.3853, 0.4989], ["H", "2a", 0.4272, 0.7089, 0.2691], ["H", "2a", 0.5108, 0.1893, 0.8851], ["O", "2a", 0.121, 0.7425, 0.5061], ["O", "2a", 0.1507, 0.4954, 0.9186], ["O", "2a", 0.2334, 0.8808, 0.7438], ["O", "2a", 0.4248, 0.8163, 0.6159], ["N", "2a", 0.3488, 0.6208, 0.7618], ["S", "2a", 0.2911, 0.776, 0.6607]], "relaxed_in": "r²SCAN+rVV10", "before_relaxation": {"source": "a measured one from the Crystallography Open Database", "space_group": "P2_1", "cell": {"a": 8.571, "b": 8.983, "c": 9.698, "beta": 114.32}, "sites": [["C", "2a", 0.0256, 0, 0.1209], ["C", "2a", 0.1035, 0.9604, 0.0266], ["C", "2a", 0.1245, 0.0491, 0.2668], ["C", "2a", 0.1448, 0.6463, 0.4027], ["C", "2a", 0.1521, 0.4855, 0.4474], ["C", "2a", 0.2516, 0.4173, 0.057], ["C", "2a", 0.2821, 0.965, 0.0829], ["C", "2a", 0.2996, 0.051, 0.3208], ["C", "2a", 0.3262, 0.4281, 0.5562], ["C", "2a", 0.3417, 0.3449, 0.6963], ["C", "2a", 0.3825, 0.0056, 0.2303], ["C", "2a", 0.4256, 0.4966, 0.7097], ["C", "2a", 0.4464, 0.2061, 0.7488], ["H", "2a", 0.0368, 0.9305, 0.9252], ["H", "2a", 0.0447, 0.6622, 0.3054], ["H", "2a", 0.0705, 0.0816, 0.3296], ["H", "2a", 0.0702, 0.4701, 0.4941], ["H", "2a", 0.1127, 0.4243, 0.3543], ["H", "2a", 0.2051, 0.317, 0.0535], ["H", "2a", 0.2354, 0.3459, 0.715], ["H", "2a", 0.2492, 0.6716, 0.3877], ["H", "2a", 0.2508, 0.4708, 0.1448], ["H", "2a", 0.2714, 0.5933, 0.8072], ["H", "2a", 0.3359, 0.9396, 0.0178], ["H", "2a", 0.3656, 0.0837, 0.4213], ["H", "2a", 0.3693, 0.4102, 0.0655], ["H", "2a", 0.3747, 0.1191, 0.703], ["H", "2a", 0.3987, 0.3878, 0.5062], ["H", "2a", 0.4578, 0.7092, 0.2816], ["H", "2a", 0.4909, 0.1991, 0.8592], ["O", "2a", 0.1317, 0.7451, 0.5185], ["O", "2a", 0.1489, 0.4957, 0.9218], ["O", "2a", 0.2404, 0.8716, 0.7518], ["O", "2a", 0.4333, 0.8098, 0.6269], ["N", "2a", 0.3469, 0.617, 0.7611], ["S", "2a", 0.2974, 0.7709, 0.6685]]}}, "measured": ["Measured at 173 K: a = 8.571 Å, b = 8.983 Å, c = 9.698 Å and β = 114.32° (Journal of the American Chemical Society, 2010; COD 4101909). The relaxed volume is 5.0% smaller. In the measured cell, the relaxed fractional coordinates put every atom but H within 0.15 Å of its measured place, and every H within 0.28 Å. A measured place of H is often rough, above all where it was found with X-rays, which hardly see H and put it too near the atom that it is bonded to."], "notes_on_the_results": {"notes": ["DFT reaches this structure both by itself and after a learned potential has taken the relaxation's first steps. No distortion of lower symmetry was looked for, except any that an order of spins or orbitals brings, so the crystal may be unstable against one.", "Its volume ends 5% smaller than in the measured structure from which it began. The calculation leaves out thermal and zero-point expansion.", "The strongest bonds, judged by their lengths, form separate C₁₃H₁₇O₄NS groups, and the shortest contact between those is H–O at 1.91 Å. Between atoms other than H it is O–N at 2.91 Å.", "No moments survive from a start with parallel spins.", "The band gap is indirect, from the zone-boundary point k = (0, 0, 0.5) to the zone-boundary point k = (0.5, 0, 0). The least direct gap lies at the zone-boundary point k = (0.5, 0, 0). Here k is in the reciprocal axes of the conventional cell."]}, "run_times": {"relaxation_and_ground_state": ["The learned potential PET-MAD, first guess at the structure, which DFT may not use (72 atoms): 40 s on 4 vCPUs (Intel Xeon).", "r²SCAN+rVV10 single point, 2 runs (72 atoms, 16 k-points, spin-polarised): 18 to 21 s each on 16 vCPUs (AMD EPYC).", "r²SCAN+rVV10 relaxation, 3 runs (72 atoms): from 46 s (12 k-points, 13 steps) to 50 s (72 k-points, 2 steps) on 16 vCPUs, summing to 2.4 min.", "r²SCAN+rVV10 single point with band energies, 3 runs (72 atoms, 16 k-points): from 15 s (bands at 10 k-points) to 54 s (bands at 70 k-points) on 16 vCPUs, summing to 1.9 min.", "Together these used 83 vCPU-minutes."]}}